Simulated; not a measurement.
{"formula": "SrLaIn", "space_group": "P3m1", "property": "orbital make-up of the electronic states", "method": {"name": "r²SCAN, with Löwdin's projections of the states", "program": "our DFT code", "known_error": "In our tests on 61 crystals, our DFT code and VASP agreed within 0.05 eV on a centre and 1 point on a share nine times in ten, but another choice of orbitals often changes a share by 10 to 60% of itself, and typically moves a centre by 0.1 eV, or by 0.3 for an early metal's d and 0.7 for a metal's p."}, "notes": ["Our DFT code projects the states on free atoms' orbitals, made orthogonal by Löwdin's method, and our own script averages over energy, so counts and shares are approximate.", "A shell's centre is the mean energy of the middle 80% of its filled states, over all its element's atoms, and its marks are the means around their 10% and 90% points. Its count includes its share of the bonds, so a formally empty shell has one too.", "Energies are from the Fermi level, and states are counted down to −12 eV, or −17 for La 5d, In 5s and In 5p. A shell may have gaps between its marks, so its centre is a mean and needn't be a level. Weight in a distant band can pull a mark far out, and the centre too.", "Densities of states are of both spins, and are converged to about 5%, except beside narrow peaks and in dips. Those at the Fermi level are averaged over about 0.1 eV, so beside a steep edge they take in its tail.", "The rest of the states lies in shells that aren't named, such as most elements' outer s, or in no orbital, as between the atoms. Most metals' empty p shells aren't projected on, so their neighbours' counts and shares take in part of that weight.", "The empty d shell of Sr is projected on for the shares, and not for the counts.", "The d shells of Sr and La are wide enough to take in part of the neighbours' states, so their weight in the filled states and at the Fermi level can be too high.", "The f shell of La is empty in the free atom, so its count is mixed in from other states, and its weight in the filled states and at the Fermi level depends much on the projection.", "These states are calculated without spin–orbit coupling, which would split In 5p."], "caution": "Some of these results are doubtful; see the notes after them.", "structure": {"cell": {"a": 5.659, "c": 7.671}, "sites": [["Sr", "1a", 0, 0, 0], ["Sr", "1b", "1/3", "2/3", 0.245], ["La", "1a", 0, 0, 0.5026], ["La", "1c", "2/3", "1/3", 0.7292], ["In", "1b", "1/3", "2/3", 0.7481], ["In", "1c", "2/3", "1/3", 0.2786]], "relaxed_in": "r²SCAN", "starting_structure": "a calculated one from the Alexandria database"}, "values": {"filled_shells": {"La 5d": {"electrons_per_atom": 2.2, "centre_eV": -1.22, "lower_mark_eV": -4.0, "upper_mark_eV": -0.3}, "La 4f": {"electrons_per_atom": 0.1, "centre_eV": -0.59, "lower_mark_eV": -2.2, "upper_mark_eV": -0.1}, "In 5s": {"electrons_per_atom": 1.4, "centre_eV": -5.02, "lower_mark_eV": -5.5, "upper_mark_eV": -4.0}, "In 5p": {"electrons_per_atom": 2.8, "centre_eV": -0.95, "lower_mark_eV": -2.0, "upper_mark_eV": -0.2}}, "states_at_the_fermi_level_per_eV_per_atom": 0.2, "mean_states_per_eV_per_atom_in_ranges_from_the_fermi_level": {"−1.5 to 0 eV": 0.96, "−0.3 to 0 eV": 0.98, "0 to 0.3 eV": 0.21, "0 to 1.5 eV": 1.12}, "shares_at_the_fermi_level_percent": {"In 5p": 40, "La 5d": 31, "Sr 4d": 17, "La 4f": 5, "In 5s": 1, "the rest": 6}, "states_at_the_fermi_level_per_eV_per_atom_of_its_element": {"Sr 4d": 0.1, "La 5d": 0.18, "La 4f": 0.033, "In 5s": 0.008, "In 5p": 0.24}}, "ground_state": {"method": "r²SCAN", "program": "our DFT code", "energy_above_hull_meV_per_atom": 73, "magnetic_order": "none"}, "notes_on_the_results": {"notes": ["Averaged over about 0.1 eV, the curve that gives the ranges' means has 0.336 at its own Fermi level, so the figures at the Fermi level depend much on how the states are smeared and sampled.", "Within 1.5 eV of the Fermi level the density of states, per eV and atom and averaged over about 0.1 eV, is highest (2.61) at the upper end of that range. Within 1.5 eV of the Fermi level it is lowest (0.13) at +0.10 eV.", "The remaining notes are on the crystal's structure and ground state.", "The crystal lies 73 meV per atom above another structure of this formula, one from OQMD in space group Pnma."]}, "run_times": {"this_property": ["Our DFT code, r²SCAN single point with density of states, 2 runs (6 atoms, 245 k-points, 1,764-point k-mesh for the density of states): 34 to 39 s each on 16 vCPUs (Intel Xeon).", "Of these, the runs added for the analysis of the shells (methods run: r²SCAN) used 9.1 vCPU-minutes.", "Of these, the runs added for the analysis of the Fermi level (methods run: r²SCAN) used 10 vCPU-minutes.", "A calculation may also rest on runs that weren't added for it."]}}